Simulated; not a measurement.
{"formula": "BiFeO3", "space_group": "Pm", "property": "altermagnetism and spin splitting", "method": {"name": "r²SCAN+U (U = 2.5 eV on Fe)", "program": "dft", "known_error": "Its classing of a given order agreed with a second analysis for all 137 antiferromagnets in our tests, so it is as sure as the calculated order and structure."}, "notes": ["The values leave out spin–orbit coupling.", "The remaining notes are on the crystal's structure and ground state.", "In our tests on oxides, the gap in r²SCAN with a U missed measured ones by 0.5 eV on average, and was about as often too wide as too narrow.", "With spin–orbit coupling a gap in r²SCAN+U is usually too narrow, so it needn't be nearer the real one than the gap without.", "r²SCAN+U can choose the wrong magnetic order, or give one to a crystal that really has none."], "values": {"is_altermagnet": false, "largest_spin_moment_within_a_sphere_μB": 3.76}, "measured": ["Measured on BiFeO3 (perovskite, R3c): ordered moment 3.7 μB (for Fe, neutron diffraction).", "Measured on BiFeO3 (R3c): ordered moment 3.8 μB (for Fe, approximate)."], "structure": {"cell": {"a": 3.835, "b": 3.688, "c": 4.805, "beta": 93.86}, "sites": [["Bi", "1a", 0, 0, 0], ["Fe", "1b", 0.4257, 0.5, 0.5738], ["O", "1a", 0.4217, 0, 0.7187], ["O", "1b", 0.3695, 0.5, 0.1885], ["O", "1b", 0.9283, 0.5, 0.7025]], "relaxed_in": "r²SCAN+U (U = 2.5 eV on Fe)", "starting_structure": "a calculated one from the Alexandria database"}, "ground_state": {"method": "r²SCAN+U", "program": "dft", "energy_above_hull_meV_per_atom": 9, "magnetic_order": "antiferromagnetic"}, "notes_on_the_results": {"notes": ["In the calculated order, spins are opposed in all of the Fe–Fe pairs at 3.69 Å and in all at 3.84 Å. The real crystal's pattern can be another.", "It isn't an altermagnet, since a translation takes one spin's atoms to the other's, which makes the two spins' bands the same at every k-point. None of the orders that were searched is one.", "The remaining notes are on the crystal's structure and ground state.", "Another structure of this formula, a measured one (COD 2102909) in space group R3c, lies 5 meV per atom below the crystal."]}}